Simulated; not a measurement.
{"formula": "Cs4EuMg3F12", "space_group": "R-3m", "property": "Mössbauer parameters", "of": {"nucleus": "151Eu"}, "method": {"name": "r²SCAN", "program": "dft", "known_error": "In our tests its isomer shifts missed 26 measured ones by 1.3 mm/s on average, of a range of 14."}, "notes": ["The parameters are for atoms at rest. Velocities are for the γ ray of 21.54 keV. The coupling is eQVzz, for the ground level's tabulated quadrupole moment Q of +903 mb (Stone, IAEA, INDC(NDS)-0833, 2021).", "The isomer shift is against EuF₃, from the density at the nucleus by a straight line that is fitted to the measured shifts of 26 sites. It spreads the shifts of Eu(II) about half as widely again as they are measured. For Eu(III) it has held only in oxides and a fluoride. Beside Cl and Br, r²SCAN left that ion partly divalent, and its shift 4 mm/s too low. We haven't compared this nucleus's calculated couplings with measured ones.", "Spin–orbit coupling is left out, which can move the gradients at and beside Eu. In our tests it moved some heavy elements' by next to nothing, and Bi's in Bi₂Se₃ by over half.", "The gradients are those of the magnetic state, whose order, uneven filling of the orbitals or slight distortion can give a site a gradient or an asymmetry that the structure's symmetry forbids.", "The line was fitted to shifts from −13.6 to +0.8 mm/s, so one outside that range may be further off.", "The remaining notes are on the crystal's structure and ground state.", "r²SCAN can make the volume of a compound of divalent Eu 5% too small.", "r²SCAN puts europium's filled 4f states too high, so the real gap may be much wider than r²SCAN's.", "r²SCAN can choose the wrong magnetic order, or give one to a crystal that really has none."], "caution": "The crystal's structure or ground state is in some doubt; see the notes after the results.", "structure": {"cell": {"a": 6.328, "c": 30.475}, "sites": [["Cs", "6c", 0, 0, 0.1321], ["Cs", "6c", 0, 0, 0.2822], ["Eu", "3a", 0, 0, 0], ["Mg", "3b", 0, 0, 0.5], ["Mg", "6c", 0, 0, 0.4113], ["F", "18h", 0.1371, 0.8629, 0.4575], ["F", "18h", 0.1522, 0.8478, 0.622]], "relaxed_in": "r²SCAN", "starting_structure": "a guess, made by putting other elements into another crystal's structure, and relaxing or resizing it with learned potentials"}, "values": {"sites": {"Eu": {"isomer_shift_mm_per_s": -14.7, "quadrupole_coupling_mm_per_s": 3.58, "Vzz_1e21_V_per_m2": 2.85, "asymmetry": 0, "Vzz_axis": "along c"}}}, "ground_state": {"method": "r²SCAN", "program": "dft", "energy_above_hull_meV_per_atom": 0, "magnetic_order": "ferromagnetic", "kind_of_order_is_decided_in_this_method": false}, "notes_on_the_results": {"notes": ["No hyperfine field is given, since in our tests at Eu and Gd its contact part was 3 to 8 times the whole measured field.", "The remaining notes are on the crystal's structure and ground state.", "The magnetic order is undecided, since the lowest states are too close to rank with confidence.", "The gap depends on the order: in r²SCAN and on the same k-points, another state, with opposed spins and no net moment, has a gap that is 0.05 eV wider."]}, "run_times": {"this_property": ["r²SCAN single point with electric field gradients (20 atoms, 196 k-points, spin-polarised): 28 s on 16 vCPUs (AMD EPYC)."]}}